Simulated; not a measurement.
{"formula": "K3TlU2Te6", "space_group": "C2/m", "property": "altermagnetism and spin splitting", "method": {"name": "r²SCAN+rVV10", "program": "dft", "known_error": "Its classing of a given order agreed with a second analysis for all 137 antiferromagnets in our tests, so it is as sure as the calculated order and structure."}, "notes": ["These values belong to the calculated collinear order, which may well not be the real one, and another order would have others.", "The values leave out spin–orbit coupling.", "The remaining notes are on the crystal's structure and ground state.", "A partly filled 5f shell has several states in r²SCAN, and a calculation can end in one that is up to 0.1 eV per atom above the lowest, with another gap and another ranking of the magnetic orders.", "The moments on uranium are the spins alone, without the orbital moment, which opposes the spin and is usually as large or larger. The real moments on uranium, and their order, may be quite different, or they may vanish.", "r²SCAN+rVV10 can choose the wrong magnetic order, or give one to a crystal that really has none."], "caution": "The crystal's structure or ground state is in some doubt; see the notes after the results.", "structure": {"cell": {"a": 20.557, "b": 4.596, "c": 9.747, "beta": 103.91}, "sites": [["K", "2a", 0, 0, 0], ["K", "4i", 0.3462, 0, 0.6601], ["Tl", "2c", 0, 0, 0.5], ["U", "4i", 0.3321, 0, 0.1665], ["Te", "4i", 0.1723, 0, 0.6252], ["Te", "4i", 0.1759, 0, 0.0627], ["Te", "4i", 0.4782, 0, 0.2408]], "relaxed_in": "r²SCAN+rVV10", "starting_structure": "a calculated one from the Alexandria database"}, "values": {"is_altermagnet": false, "largest_spin_moment_within_a_sphere_μB": 2.15}, "ground_state": {"method": "r²SCAN+rVV10", "program": "dft", "energy_above_hull_meV_per_atom": 24, "magnetic_order": "antiferromagnetic"}, "notes_on_the_results": {"notes": ["In the calculated order, spins are opposed in all of the U–U pairs at 4.60 Å and in half at 4.68 Å. The real crystal's pattern can be another.", "It isn't an altermagnet, since a translation takes one spin's atoms to the other's, which makes the two spins' bands the same at every k-point. None of the orders that were searched is one.", "The remaining notes are on the crystal's structure and ground state.", "In its magnetic order, a distortion strains the crystal by up to 0.4% and shifts atoms by up to 0.01 Å, which is averaged out in the structure that is given.", "The ground state's band edges weren't searched for again with spin–orbit coupling, so its gap with that may be too wide.", "In r²SCAN+rVV10, a gap as narrow as this crystal's is often half the real one, or less."]}}